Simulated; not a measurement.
{"formula": "Bi3(O2)(PO4)3", "space_group": "C2", "property": "magnetic ground state among collinear orders", "method": {"name": "r²SCAN", "program": "dft", "known_error": "On insulators without a U in our tests, it told rightly whether a magnet has a net moment or is an antiferromagnet in 124 of 135, missed measured ordered moments by 0.4 μB on average, and gave an order to 9 of 22 that really have none. Its competing phases and elements may have used one too. Put on one zero, their energies agreed within 0.13 meV per atom in nine of ten, but about one magnetic run in fifty ended in another state."}, "notes": ["The moments are spins alone, and a site's is that within a sphere whose radius is about 0.4 of its atom's shortest bond.", "A label such as O1 counts that element's sites, in the structure's order.", "The values with spin–orbit coupling rest on a further run, with no atom moved and the spins started along c. All the others leave it out.", "Where the moments lie on non-metals, the gap in r²SCAN can be far narrower than a hybrid functional's."], "caution": "Some of these results are doubtful; see the notes after them.", "values": {"magnetic_order": "ferromagnetic", "kind_of_order_is_decided_in_this_method": false, "net_moment_μB_per_formula_unit": 2.0, "magnetisation_T": 0.083, "site_moments_μB": {"O1": 0.57}, "with_spin_orbit": {"sizes_of_spin_moments_μB": {"O": {"from": 0.0, "to": 0.57}}, "net_spin_moment_μB_per_formula_unit": 2.0}, "without_it_on_the_same_k_points": {"sizes_of_spin_moments_μB": {"O": {"from": 0.0, "to": 0.57}}, "net_spin_moment_μB_per_formula_unit": 2.0}}, "structure": {"cell": {"a": 12.227, "b": 7.071, "c": 6.471, "beta": 90.53}, "sites": [["Bi", "2a", 0, 0, 0], ["Bi", "4c", 0.2444, 0.7321, 0.333], ["P", "2b", 0, 0.042, 0.5], ["P", "4c", 0.2217, 0.709, 0.8316], ["O", "4c", 0.0154, 0.4436, 0.0888], ["O", "4c", 0.0607, 0.9203, 0.3398], ["O", "4c", 0.0796, 0.1653, 0.6275], ["O", "4c", 0.1214, 0.7712, 0.9569], ["O", "4c", 0.1879, 0.1747, 0.0052], ["O", "4c", 0.1974, 0.529, 0.7042], ["O", "4c", 0.2453, 0.3597, 0.3286]], "relaxed_in": "r²SCAN", "starting_structure": "a calculated one from the Alexandria database"}, "ground_state": {"method": "r²SCAN", "program": "dft", "energy_above_hull_meV_per_atom": 17}, "notes_on_the_results": {"notes": ["The lowest orders that were compared lie within 1 meV per magnetic atom of each other, so in this method the crystal would order only below about 10 K, if at all, unless other pairs of spins couple more strongly.", "Learned potentials relaxed some other structures of this formula and put them higher, and DFT didn't calculate them, so one may still be lower.", "The magnetic order is undecided, since the lowest states are too close to rank with confidence. One of them has opposed spins and no net moment, and the values are for another.", "This is the lowest state found from seven collinear starts. With the full k-points, and relaxed only where that promised a gain, the best other state, in which the share of O1–O1 pairs that are opposed is all at 5.34 Å and all at 6.85 Å, lies within 0.1 meV per magnetic atom of it. The atoms that count as magnetic here are 1/7 of the O."]}}